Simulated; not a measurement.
{"formula": "Sr3Al2Ge4", "space_group": "C2/m", "property": "Seebeck coefficient against doping and temperature", "of": {"carriers": "holes"}, "method": {"name": "Boltzmann equation at a constant relaxation time, on r²SCAN's bands with spin–orbit coupling", "program": "The DFT code and BoltzTraP2 26.3.1", "known_error": "In our tests on six undoped semimetals at 300 K, it had the wrong sign in four, and missed the measured coefficients by 9 to 177 μV/K. In later tests with the DFT code on ScAs and WSi₂, whose bands overlap by over 1 eV, it had the right signs, and missed their small coefficients by up to 7 μV/K. Our only test on a doped crystal whose bands overlap by over 0.1 eV in r²SCAN was Cu₃SbSe₄, which is really a semiconductor, and there it missed measured coefficients by up to 340 μV/K."}, "notes": ["BoltzTraP2 interpolated the bands from 574 k-points that symmetry leaves distinct, and misses further points near the edges by about 1 meV.", "Each mass is that of one parabolic band with as many holes and the same conductivity or Seebeck coefficient. Those are of the holes alone, and count the undoped crystal's own among them.", "The values without an axis are for grains of all orientations side by side. In so low a symmetry the axes are the conductivity's principal ones, which are found anew at each doping and temperature.", "While one sign of carrier conducts, the coefficient depends on how the relaxation time changes with energy, and not on its length. The second set of values has scattering in proportion to the density of states, which in doped crystals missed measurements by more, nearly always falling short, and sometimes had the wrong sign. Among undoped semimetals it had the measured sign in CoSi, NbP, NbAs, TaAs and ScAs, but on r²SCAN's bands not in Fe₂VAl.", "Doping only moves the Fermi level in the static crystal's bands, which is crude at 10²¹ per cm³. Phonon drag and polarons are left out, and whether the crystal can be so doped or so heated isn't calculated."], "caution": "Some of these results are doubtful; see the notes after them.", "structure": {"cell": {"a": 12.732, "b": 4.176, "c": 8.881, "beta": 110.5}, "sites": [["Sr", "2a", 0, 0, 0], ["Sr", "4i", 0.3951, 0, 0.3137], ["Al", "4i", 0.2946, 0, 0.6492], ["Ge", "4i", 0.1077, 0, 0.3912], ["Ge", "4i", 0.2882, 0, 0.9444]], "relaxed_in": "r²SCAN", "starting_structure": "a calculated one from the Materials Project"}, "values": {"net_doping_per_cm3": [1e+18, 1e+19, 1e+20, 1e+21], "seebeck_coefficient_microvolt_per_K": {"300 K": [5, 24, 61, 29], "600 K": [-4, 10, 86, 56], "900 K": [-15, -6, 68, 79]}, "seebeck_coefficient_with_scattering_by_density_of_states_microvolt_per_K": {"300 K": [1, 4, -11, 20], "600 K": [-20, -18, -5, 20], "900 K": [-23, -22, -11, 18]}, "seebeck_coefficient_by_axis_microvolt_per_K": {"best conducting": {"300 K": [2, 17, 81, 31], "600 K": [-41, -29, 122, 58], "900 K": [-73, -66, 131, 78]}, "second": {"300 K": [31, 50, 34, 32], "600 K": [66, 78, 46, 61], "900 K": [80, 88, 8, 88]}, "third": {"300 K": [-44, -22, 69, 18], "600 K": [-46, -34, 73, 41], "900 K": [-51, -44, 37, 66]}}, "conductivity_over_relaxation_time_1e18_per_ohm_m_s": {"300 K": [4.4, 4.5, 9.0, 48], "600 K": [6.7, 6.8, 9.2, 46], "900 K": [10, 10, 11, 44]}, "conductivity_over_relaxation_time_by_axis_1e18_per_ohm_m_s": {"best conducting": {"300 K": [6.5, 6.7, 13, 82], "600 K": [9.7, 9.5, 13, 79], "900 K": [14, 14, 15, 74]}, "second": {"300 K": [4.6, 4.9, 11, 41], "600 K": [7.2, 7.5, 11, 41], "900 K": [11, 11, 13, 40]}, "third": {"300 K": [2.0, 1.8, 3.5, 21], "600 K": [3.4, 3.3, 3.8, 20], "900 K": [5.3, 5.2, 5.2, 19]}}, "undoped_seebeck_coefficient_microvolt_per_K": {"300 K": 3, "600 K": -5, "900 K": -16}, "undoped_seebeck_coefficient_with_scattering_by_density_of_states_microvolt_per_K": {"300 K": 0, "600 K": -20, "900 K": -23}, "undoped_seebeck_coefficient_by_axis_microvolt_per_K": {"best conducting": {"300 K": 1, "600 K": -42, "900 K": -74}, "second": {"300 K": 28, "600 K": 64, "900 K": 79}, "third": {"300 K": -46, "600 K": -47, "900 K": -52}}, "undoped_conductivity_over_relaxation_time_1e18_per_ohm_m_s": {"300 K": 4.4, "600 K": 6.7, "900 K": 10}, "undoped_conductivity_over_relaxation_time_by_axis_1e18_per_ohm_m_s": {"best conducting": {"300 K": 6.5, "600 K": 9.7, "900 K": 14}, "second": {"300 K": 4.6, "600 K": 7.1, "900 K": 11}, "third": {"300 K": 2.0, "600 K": 3.4, "900 K": 5.3}}, "undoped_carriers_of_each_sign_per_cm3": {"300 K": 1.4e+19, "600 K": 3.2e+19, "900 K": 6.3e+19}, "fermi_level_below_the_valence_band_top_eV": {"300 K": [0.08, 0.09, 0.18, 0.45], "600 K": [0.07, 0.08, 0.16, 0.45], "900 K": [0.06, 0.07, 0.13, 0.43]}, "conductivity_mass_in_electron_masses": {"300 K": [0.16, 0.17, 0.32, 0.59], "600 K": [0.27, 0.28, 0.36, 0.61], "900 K": [0.38, 0.38, 0.42, 0.64]}, "seebeck_mass_in_electron_masses": {"300 K": [0.27, 0.28, 0.48, 0.98], "600 K": [0.41, 0.43, 0.54, 0.95], "900 K": [0.57, 0.58, 0.64, 0.93]}, "highest_power_factor_over_relaxation_time_1e10_W_per_m_K2_s": {"300 K": 6.0, "600 K": 17, "900 K": 29}, "doping_at_that_power_factor_per_cm3": {"300 K": 6e+20, "600 K": 6e+20, "900 K": 7e+20}, "seebeck_coefficient_at_that_power_factor_microvolt_per_K": {"300 K": 43, "600 K": 73, "900 K": 93}, "with_a_coefficient_of_at_least_100_microvolt_per_K": {"highest_power_factor_over_relaxation_time_1e10_W_per_m_K2_s": {"900 K": 29}, "doping_at_that_power_factor_per_cm3": {"900 K": 6e+20}, "seebeck_coefficient_at_that_power_factor_microvolt_per_K": {"900 K": 100}}, "overlap_of_these_bands_eV": 0.12}, "ground_state": {"method": "r²SCAN", "program": "dft", "energy_above_hull_meV_per_atom": 0, "magnetic_order": "none"}, "notes_on_the_results": {"notes": ["The undoped crystal's own electrons and holes change the coefficient by 10 μV/K or more up to 10¹⁹ per cm³ at 300 K, up to 10²⁰ at 600 K and up to 10²⁰ at 900 K, and the second set's often at heavier doping and lower temperature too. Those values, of which some even have their sign reversed, hang on the overlap, and on giving electrons and holes the same relaxation time. r²SCAN can close a real gap. HSE06 gives these bands no gap.", "The bands have an overlap of 0.12 eV, against an overlap of 0.13 eV without spin–orbit coupling. A narrow gap or an overlap can change much with the method, and these results with it.", "Within 0.3 eV of their top, the valence bands have maxima at a point near k = (0.98, 0.06, 0) (2 valleys) and at the zone-boundary point k = (1, 0, −0.5) (one valley, 0.15 eV lower). Here k is in the reciprocal axes of the conventional cell. Valleys with a barrier of under 15 meV between them count as one.", "If the real crystal has a gap, even HSE06 may leave it too narrow or closed, since the structure was relaxed without one, which can move the bonds that set it.", "The undoped values hang on the overlap, and the coefficient above all on the assumption that electrons and holes have the same relaxation time.", "The highest power factor is sought among the dopings of 10¹⁷ to 10²¹ per cm³ that give the coefficient the carriers' own sign, and leave the Fermi level within 0.5 eV of the overlap. At 300, 600 and 900 K its coefficient is under 100 μV/K in size, so the carriers' own conduction of heat would leave a poor thermoelectric.", "The remaining notes are on the crystal's structure and ground state.", "The ground state's bands, in r²SCAN, touch or overlap only slightly, and that functional can close a real gap."]}, "run_times": {"this_property": ["r²SCAN+SOC single point with band energies, 4 runs (9 atoms, 108 k-points): from 15 s (bands at 58 k-points) to 59 s (bands at 257 k-points) on 16 vCPUs (AMD EPYC), summing to 2.5 min.", "BoltzTraP2, band interpolation and Boltzmann transport (9 atoms, 8 bands, 574 irreducible k-points): 47 s on 4 vCPUs (AMD EPYC).", "BoltzTraP2, band interpolation and search for valleys (9 atoms, 8 bands, 574 irreducible k-points): 35 s on 4 vCPUs (AMD EPYC).", "Together these used 45 vCPU-minutes."]}}